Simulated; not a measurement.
{"formula": "EuDy2S4", "space_group": "Pnma", "property": "band gap", "method": {"name": "HSE06, without phonons or spin–orbit coupling", "program": "our DFT code", "known_error": "In our tests on three rock-salt chalcogenides of divalent europium, HSE06's gap was 1 to 1.5 eV narrower than the measured one, and we have no test on its other compounds."}, "notes": ["With divalent europium this gap depends on the code: VASP's is usually about 0.3 eV narrower than our DFT code's.", "Real 4f levels can lie within the gap, and absorb light below it.", "HSE06 with spin–orbit coupling isn't set up here for magnets.", "The remaining notes are on the crystal's structure and ground state.", "Dy is calculated as trivalent, with its 4f electrons held in the core, so their moment and levels are left out. Its PAW file is pslibrary's, regenerated with an added f projector that was set by agreement with VASP.", "r²SCAN can make the volume of a compound of divalent Eu 5% too small.", "r²SCAN puts europium's filled 4f states too high, so the real gap may be much wider than r²SCAN's.", "r²SCAN can choose the wrong magnetic order, or give one to a crystal that really has none."], "caution": "The crystal's structure or ground state is in some doubt; see the notes after the results.", "structure": {"cell": {"a": 11.885, "b": 3.965, "c": 14.248}, "sites": [["Eu", "4c", 0.2432, 0.25, 0.1617], ["Dy", "4c", 0.0693, 0.25, 0.3896], ["Dy", "4c", 0.0813, 0.25, 0.8994], ["S", "4c", 0.0869, 0.25, 0.5797], ["S", "4c", 0.2919, 0.25, 0.8212], ["S", "4c", 0.3673, 0.25, 0.5281], ["S", "4c", 0.478, 0.25, 0.2843]], "relaxed_in": "r²SCAN", "starting_structure": "a calculated one from the Materials Project"}, "values": {"band_gap_eV": 1.64, "gap_type": "direct", "valence_top_at": "Γ", "conduction_bottom_at": "Γ", "least_direct_gap_eV": 1.64, "band_gap_with_spin_orbit_eV": null}, "ground_state": {"method": "r²SCAN", "program": "our DFT code", "energy_above_hull_meV_per_atom": 0, "band_gap_eV": 0.18, "magnetic_order_without_the_4f_moments_of_Dy": "antiferromagnetic", "kind_of_order_is_decided_in_this_method": false}, "notes_on_the_results": {"notes": ["The remaining notes are on the crystal's structure and ground state.", "Learned potentials relaxed some other structures of this formula and put them higher, and DFT didn't calculate them, so one may still be lower.", "The magnetic order is undecided, since the lowest states are too close to rank with confidence."]}, "run_times": {"this_property": ["Our DFT code, HSE06 single point with band energies (28 atoms, 12 k-points, bands at 4 k-points, spin-polarised): 11 min on 32 vCPUs (AMD EPYC)."]}}